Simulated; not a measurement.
{"step": "BH3* + F* → BH2* + HF*", "face": "Ru(0001)", "about": "Part of a network of reactions for the thermal atomic layer deposition of Ru on itself. The slab was cut from the crystal at rev-vdW-DF2's lattice (a = 2.711, c = 4.276 Å), and is 6.4 Å thick, with its lowest 50% of atoms held. In rev-vdW-DF2's tests of this slab with Cl, CO and an adatom, a finer k-mesh than the energies' moved an energy of adsorption by up to 0.01 eV (0.5%), a wider cell (where the site was the same) by 0.01 eV (0.6%), and more held layers by 0.07 eV (3.3%), where the percentages are of those energies' mean size.", "method": "Plane-wave PAW DFT in our DFT code. rev-vdW-DF2 made the structures and vibrations, from starts that learned potentials proposed, and r²SCAN+rVV10, optB88-vdW and RPBE are single points on those structures. optB88-vdW is close kin to rev-vdW-DF2, so their agreement shows little, and RPBE has no dispersion, so it binds large fragments too weakly. A star marks what is adsorbed. Each fragment is alone in its cell on a clean face, where a film that grows is crowded and rough. Energies are electronic, with no zero-point energy unless they say so. The slab is Ru64, with its lowest 32 atoms held, in a cell of 1.02 nm² by 22.5 Å, with a dipole correction. Its k-mesh is 2×2 shifted for structures and 3×3 shifted for energies, which are extrapolated from a Gaussian smearing of 0.2 eV. Each energy had a search for lower electronic states. rev-vdW-DF2's also tested for a magnet, and the other methods have spin only where it found one. Wavenumbers are with the slab held still, so by the reduced mass the stretch of a bond to one of its atoms is too low, by up to about half where that atom is much the lighter. Reactants and products are each at their lowest found, and apart, from runs that aren't among those timed here. Atoms count as bonded within 1.22 times the sum of their covalent radii plus 0.1 Å, and hollows of different stacking aren't told apart.", "search": "The learned potential PET-MAD began 18 scans and 40 guesses with the bonds half made, and refined the lowest, which it also tried at 24 other places. Another learned potential climbed from 32 copies of the lowest tops. DFT tried 1 of the lowest paths, and a lower one may exist. Moves between sites and conformers are taken to be faster than the step. One calculator jumped between all these structures, which is the likely cause of any warning on its trajectory's energy.", "known_errors": ["Against 15 barriers of small molecules on Ru, Rh, Ir and NiAl, derived from measurements (three are those of functionals that match molecular beams, one of them RPBE), the mean absolute error was 0.41 eV (46% of the mean size) in rev-vdW-DF2, 0.50 (55%) in r²SCAN+rVV10, 0.35 (39%) in optB88-vdW and 0.16 (18%) in RPBE. On average rev-vdW-DF2 put the 7 from the gas 0.56 eV (77%) too low, the 5 splittings on the surface 0.29 eV (31%) too low and the 3 recombinations 0.28 eV (22%) too high. In rev-vdW-DF2, 29 differences between them of over 0.2 eV (0.87 on average) were 58% off, and 86% had the right sign. So rev-vdW-DF2 missed our pass mark (0.2 eV and 25%, with differences under 50% off and 85% right in sign). RPBE met it. Trends between faces are barely tested. No measured case had a halogen, a precursor or a large ligand, or was on Mo or a silicide.", "A random 162 steps were searched again on PET-MAD alone, about three times as hard and from another seed. In rev-vdW-DF2 its top was over 0.1 eV lower (about 14% of a typical barrier) in 24, and that much higher in 11. Only 10 of the lower ones were converged saddles that lead to the products, and those were at most 0.5 eV lower.", "As a test of the program alone, VASP made r²SCAN+rVV10 single points on the same structures for 1099 steps of smaller fragments without spin. Its barriers differed from our DFT code's by a mean 0.004 eV (0.6% of their mean size), and by at most 0.03."], "outcome": "The top is a saddle that was converged on DFT's forces, with a negative curvature along its mode. DFT relaxations from its two sides gave the structures before and after it. Those could stop at 0.05 eV/Å, so either may be a shelf and no true minimum.", "top_above_the_reactants_eV": {"rev-vdW-DF2": 1.08, "r²SCAN+rVV10": 1.21, "optB88-vdW": 1.13, "RPBE": 1.05, "range": "0.16 eV, 14% of their mean size (0.13 eV without RPBE)"}, "reaction_energy_eV": {"rev-vdW-DF2": 0.87, "r²SCAN+rVV10": 1.0, "optB88-vdW": 0.9, "RPBE": 0.69, "range": "0.31 eV, 36% of their mean size (0.13 eV without RPBE)", "signs": "agree"}, "rates": {"about": "By transition-state theory, at kT/h over the highest in free energy of the top and the two sides, with no tunnelling, diffusion or count of equivalent paths. Where two fragments meet, a constant is per site, and is to be multiplied by both coverages. The adsorbate's atoms vibrate harmonically on a rigid slab, with imaginary modes and those under 50 cm⁻¹ raised to that, which understates the entropy of what is loosely bound.", "°C": [200, 300, 400], "forward": {"rev-vdW-DF2_zero_point_change_to_the_top_eV": -0.11, "rev-vdW-DF2_prefactor_over_the_top_at_300_°C_per_s": "8.1e+12", "log10_rate_constant_per_s": {"rev-vdW-DF2": [2.5, 4.4, 5.7], "r²SCAN+rVV10": [1.1, 3.2, 4.7], "optB88-vdW": [2.0, 3.9, 5.3], "RPBE": [2.9, 4.7, 6.0], "range": [1.8, 1.5, 1.3], "range_without_RPBE": [1.4, 1.2, 1.0]}}, "backward": {"rev-vdW-DF2_zero_point_change_to_the_top_eV": -0.11, "rev-vdW-DF2_prefactor_over_the_top_at_300_°C_per_s": "3.0e+11", "log10_rate_constant_per_s": {"rev-vdW-DF2": [10.4, 10.6, 10.7], "r²SCAN+rVV10": [10.4, 10.5, 10.7], "optB88-vdW": [10.1, 10.3, 10.5], "RPBE": [8.9, 9.3, 9.6], "range": [1.5, 1.3, 1.1], "range_without_RPBE": [0.3, 0.3, 0.2]}}}, "in_rev-vdW-DF2": {"apart": {"BH3*": "B to 3 Ru; H to 1 Ru (×3)", "F*": "F to 3 Ru", "BH2*": "B to 3 Ru; H to 1 Ru (×2)", "HF*": "no bond to the slab"}, "along_the_path": {"before": {"eV_against_the_top_on_the_structures_mesh": -0.99, "parting_B1–H2_Å": 1.31, "forming_H2–F5_Å": 2.93, "bonded": "B to 3 Ru; H to 1 Ru (×3); F to 1 Ru"}, "top": {"eV_against_the_top_on_the_structures_mesh": 0.0, "parting_B1–H2_Å": 1.69, "forming_H2–F5_Å": 1.27, "bonded": "B to 3 Ru; H to 1 Ru (×3); F to 1 Ru"}, "after": {"eV_against_the_top_on_the_structures_mesh": -0.29, "parting_B1–H2_Å": 2.46, "forming_H2–F5_Å": 0.96, "bonded": "B to 3 Ru; H to 1 Ru (×2)"}}, "at_the_top": {"bonds_to_the_slab_Å": {"B1–Ru(s)": [2.09, 2.12, 2.15], "H2–Ru(s)": [1.99], "H3–Ru(s)": [1.88], "H4–Ru(s)": [1.82], "F5–Ru(s)": [2.16]}, "own_bonds_Å": {"B1–H3": 1.31, "B1–H4": 1.33, "H2–F5": 1.27}, "bader_charge_e": -0.57, "bader_charges_e": {"B1": 0.6, "H2": 0.29, "H3": -0.43, "H4": -0.38, "F5": -0.65}, "work_function_eV": {"clean": 5.3, "with_it": 5.4}, "d_band_centre_of_the_bonded_atoms_when_clean_eV": -1.46, "largest_move_of_a_slab_atom_Å": 0.1, "wavenumbers_cm-1": "1200i 111 195 346 402 428 483 560 645 806 846 995 1169 1745 1865", "structure_Å": "B1 0.00 0.00 1.39; H2 0.74 -1.48 1.77; H3 0.12 1.20 1.88; H4 -1.14 -0.53 1.81; F5 0.44 -2.66 2.11; Ru(s) -1.44 -0.74 0.02; Ru(s) 1.42 -0.75 0.04; Ru(s) 0.01 1.69 0.06; Ru(s) 0.02 -3.09 0.03"}}, "run_times": ["a search for a fragment's poses with the learned potential PET-MAD (68 atoms): 91 s on 16 vCPUs (AMD EPYC).", "a search for a step's saddles with the learned potential PET-MAD (69 atoms): 3,088 s on 16 vCPUs (Intel Xeon).", "rev-vdW-DF2 search for a saddle and its ends in our DFT code, with the learned potential PET-MAD choosing the steps (69 atoms): 603 s on 16 vCPUs (Intel Xeon).", "rev-vdW-DF2 relaxation of a slab in our DFT code (64 atoms): 29 s on 16 vCPUs (AMD EPYC).", "rev-vdW-DF2 single point on a slab in our DFT code, with a search for lower electronic states, 3 runs (64 to 69 atoms): 16 to 397 s each on 16 vCPUs (AMD EPYC).", "r²SCAN+rVV10 single point on a slab in our DFT code, with a search for lower electronic states, 2 runs (64 to 69 atoms): 130 to 220 s each on 16 vCPUs (AMD EPYC, Intel Xeon).", "optB88-vdW single point on a slab in our DFT code, with a search for lower electronic states, 2 runs (64 to 69 atoms): 32 to 54 s each on 16 vCPUs (AMD EPYC).", "RPBE single point on a slab in our DFT code, with a search for lower electronic states, 2 runs (64 to 69 atoms): 24 to 57 s each on 16 vCPUs (AMD EPYC, Intel Xeon).", "searches for saddles and their ends with a learned potential, and not DFT (69 atoms): 13 s on one shared H100.", "rev-vdW-DF2 force constants of an adsorbate by finite differences in our DFT code (69 atoms): 507 s on 16 vCPUs (Intel Xeon)."]}